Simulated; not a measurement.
{"formula": "AcMg2VN4", "space_group": "Pmn2_1", "property": "refractive index and optical absorption", "method": {"name": "r²SCAN by independent particles, moved to HSE06's gap, without excitons, local fields, phonons or spin–orbit coupling", "program": "dft", "known_error": "In our tests on 54 crystals with direct gaps over 1.2 eV, it missed the refractive index measured below the gap by 3% on average, while Abbe numbers were about a quarter too high, and absorption near the edge was often only half the measured."}, "notes": ["The onsets share the error of HSE06's gap. In our tests on 150 semiconductors to which it gave 1 to 4 eV, HSE06 missed the measured gap by 0.3 eV on average, and was up to about 1 eV too narrow in ionic ones.", "Coordinates of k are in the reciprocal axes of the conventional cell.", "The remaining notes are on the crystal's structure and ground state.", "The gap in r²SCAN is typically 20 to 30% too narrow, by our tests."], "caution": "Some of these results are doubtful; see the notes after them.", "values": {"refractive_index_at_long_wavelengths": 2.41, "electronic_permittivity": 5.8, "refractive_index_at_589_nm": 2.53, "refractive_index_at_589_nm_by_polarisation": {"along a": 2.57, "along b": 2.5, "along c": 2.51}, "birefringence_at_long_wavelengths": 0.059, "birefringence_at_589_nm": 0.068, "abbe_number": 15, "onset_of_direct_absorption_at_1_per_μm_eV": 3.7, "onset_above_band_gap_eV": 0.3, "onset_of_direct_absorption_at_10_per_μm_eV": 3.86, "direct_absorption_at_589_nm_per_μm": 0, "efficiency_of_an_ideal_solar_cell_0.5_μm_thick_by_direct_absorption_percent": 0.6}, "structure": {"cell": {"a": 7.256, "b": 5.765, "c": 5.523}, "sites": [["Mg", "4b", 0.2443, 0.1587, 0], ["Ac", "2a", 0, 0.3457, 0.4886], ["V", "2a", 0, 0.7002, 0.0052], ["N", "2a", 0, 0.3795, 0.9738], ["N", "2a", 0, 0.7519, 0.3292], ["N", "4b", 0.2005, 0.8279, 0.8682]], "relaxed_in": "r²SCAN", "starting_structure": "a calculated one from the Alexandria database"}, "ground_state": {"method": "r²SCAN", "program": "dft", "energy_above_hull_meV_per_atom": 0, "magnetic_order": "none"}, "notes_on_the_results": {"notes": ["Every transition is moved up by 0.82 eV, which makes the least direct gap 3.58 eV, as in HSE06. The band gap in HSE06 is 3.39 eV, and without phonons nothing is absorbed between the two.", "The transition across r²SCAN's least direct gap, at the zone-boundary point k = (0, 0.5, 0), is weak: its Kane energy 2|p|²/m is 0.04 eV, as a mean over polarisations (0.00 along a, 0.00 along b and 0.11 along c). The first transition at that point whose mean Kane energy is 1 eV or more lies 0.50 eV higher.", "Some polarisation reaches 1 per μm at 3.66 eV, and at 3.75 eV all of them do, a spread of 0.09 eV. By axis, it is first reached at 3.75 eV along a, 3.66 eV along b and 3.68 eV along c.", "Up to 11 eV, the mean ε₂, smoothed by 0.1 eV, has peaks of 5.9 at 4.2 eV and 10 at 6.8 eV.", "Spin–orbit coupling, which is left out, narrows the least direct gap by 0.06 eV, and may move the onsets by as much."]}, "run_times": {"this_property": ["HSE06 single point with band energies (16 atoms, 54 k-points, bands at 9 k-points): 53 s on 32 vCPUs (Intel Xeon).", "r²SCAN single point with independent-particle optics, 2 runs (16 atoms, 72 k-points): 42 s (1 k-point for the optics, 60 empty bands) and 8.2 min (84 empty bands, k·p interpolation between the k-points) on 4 vCPUs (Intel Xeon).", "Together these used 64 vCPU-minutes."]}}